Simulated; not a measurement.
{"formula": "BaAg2GeSe3S", "space_group": "Cm", "property": "refractive index and optical absorption", "method": {"name": "r²SCAN+rVV10 by independent particles, moved to HSE06's gap, without excitons, local fields, phonons or spin–orbit coupling", "program": "dft", "known_error": "In our tests on 54 crystals with direct gaps over 1.2 eV, it missed the refractive index measured below the gap by 3% on average, while Abbe numbers were about a quarter too high, and absorption near the edge was often only half the measured."}, "notes": ["The onsets share the error of HSE06's gap. In our tests on 80 compounds of Cu or Ag, HSE06 missed the measured gap by 0.35 eV on average, and was usually too narrow.", "Coordinates of k are in the reciprocal axes of the conventional cell.", "The remaining notes are on the crystal's structure and ground state.", "r²SCAN+rVV10 puts Cu's and Ag's filled d levels too high, so such a compound's gap is typically 0.6 to 1.1 eV too narrow, and can close."], "caution": "Some of these results are doubtful; see the notes after them.", "structure": {"cell": {"a": 8.206, "b": 10.021, "c": 6.418, "beta": 129.36}, "sites": [["Ag", "4b", 0, 0.2429, 0], ["Ba", "2a", 0.4862, 0, 0.4913], ["Ge", "2a", 0.9934, 0, 0.5122], ["Se", "2a", 0.6395, 0, 0.115], ["Se", "4b", 0.1517, 0.1939, 0.5046], ["S", "2a", 0.0217, 0, 0.8799]], "relaxed_in": "r²SCAN+rVV10", "starting_structure": "a calculated one from the Open Quantum Materials Database"}, "values": {"refractive_index_at_long_wavelengths": 2.59, "electronic_permittivity": 6.69, "refractive_index_at_589_nm": 2.85, "refractive_index_at_589_nm_by_polarisation": {"at 5° from a": 2.65, "nearly perpendicular to the ab plane": 2.93, "along b": 2.97}, "birefringence_at_long_wavelengths": 0.242, "birefringence_at_589_nm": 0.317, "abbe_number": null, "onset_of_direct_absorption_at_1_per_μm_eV": 2.33, "onset_above_band_gap_eV": 1.28, "onset_of_direct_absorption_at_10_per_μm_eV": 2.83, "direct_absorption_at_589_nm_per_μm": 0.15, "efficiency_of_an_ideal_solar_cell_0.5_μm_thick_by_direct_absorption_percent": 6.3}, "ground_state": {"method": "r²SCAN+rVV10", "program": "dft", "energy_above_hull_meV_per_atom": 8, "magnetic_order": "none"}, "notes_on_the_results": {"notes": ["Every transition is moved up by 0.59 eV, which makes the least direct gap 1.49 eV, as in HSE06. The band gap in HSE06 is 1.05 eV, and without phonons nothing is absorbed between the two.", "The transition across r²SCAN+rVV10's least direct gap, at the zone-boundary point k = (1, 0, −0.5), is forbidden or nearly so: its Kane energy 2|p|²/m is under 0.01 eV. The first transition at that point whose mean Kane energy is 1 eV or more lies 2.16 eV higher.", "Direct absorption that is under 1 per μm, but can still matter in a thick piece, begins at the least direct gap of 1.49 eV.", "Some polarisation reaches 1 per μm at 2.27 eV, and at 2.50 eV all of them do, a spread of 0.23 eV. The first polarisation lies at 8° from a and the last at 29° from c, 88° apart.", "Up to 8 eV, the mean ε₂, smoothed by 0.1 eV, has peaks of 7.9 at 4.2 eV and 8.7 at 5.9 eV.", "Light of 589 nm lies above the direct gap, so the index there is the real part of a complex one, which we haven't tested and which can change fast with the wavelength. The mean index rises by 0.3024 from 656 to 486 nm, for an Abbe number of 6.1, which doesn't count, since the crystal absorbs at or near those wavelengths.", "Sunlight (AM1.5G) offers 45.7 mA/cm² above the band gap of 1.05 eV, of which a film 500 nm thick on a mirror, with no reflection at its front, absorbs 9.5 by direct transitions. With only the radiative loss of a perfect absorber with that gap, a film's efficiency would be 6.3%. With so indirect a gap a real film also absorbs with a phonon's help, as silicon does, and could be far more efficient."]}, "run_times": {"this_property": ["HSE06 single point with band energies (8 atoms, 90 k-points, bands at 2 k-points): 30 s on 16 vCPUs (AMD EPYC).", "r²SCAN+rVV10 single point with independent-particle optics (8 atoms, 168 k-points, 84-point k-mesh for the optics, 101 bands, k·p interpolation between the k-points): 83 s on 4 vCPUs (AMD EPYC).", "r²SCAN+rVV10 single point with independent-particle optics (8 atoms, 168 k-points, 1 k-point for the optics, 18 empty bands): 54 s on 4 vCPUs (AMD EPYC).", "Together these used 17 vCPU-minutes."]}}